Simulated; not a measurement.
{"formula": "PuMoF6", "space_group": "C2/m", "property": "relaxed structure and formation energy", "method": {"name": "r²SCAN+U (U = 2.7 eV on Mo)", "program": "dft", "known_error": "On oxides and halides with a U in our tests, it missed measured formation enthalpies by 0.03 eV per atom and volumes by 1% on average."}, "notes": ["DFT took every step of the relaxation. No distortion of lower symmetry was looked for, except any that an order of spins or orbitals brings, so the crystal may be unstable against one.", "The values with spin–orbit coupling rest on a further run, with no atom moved and the spins started along c. All the others leave it out. With Pa to Cm we haven't tested the coupling's effect on the formation energy against measurement, and it can differ much between functionals and between programs.", "The hull is built from a list of measured and predicted phases of these elements, in the same method. Most of those were relaxed by a learned potential and then loosely by DFT, which in a few left the potential's cell as it was.", "The energies of the metals with a U, and of O₂, F₂ and Cl₂, each have a shift that is fitted to measured formation enthalpies.", "In our tests on fluorides of Cr and Co, the method favoured the metal's higher valence by about 0.2 eV per metal atom, which bears on the energy above the hull.", "The density takes Pu's mass number as 244.", "A label such as F1 counts that element's sites, in the structure's order.", "Our list of phases has no other structure of this formula, so none was compared.", "A partly filled 5f shell has several states in r²SCAN, and a calculation can end in one that is up to 0.1 eV per atom above the lowest, with another gap and another ranking of the magnetic orders.", "The moments on plutonium are the spins alone, without the orbital moment, which opposes the spin and is usually as large or larger. The real moments on plutonium, and their order, may be quite different, or they may vanish. With five 5f electrons plutonium's real moment is about 1 μB at most, and with six it is zero, so a larger spin here doesn't mean a larger real moment.", "Plutonium has no stable isotope, so this crystal is radioactive.", "With spin–orbit coupling a gap in r²SCAN+U is usually too narrow, so it needn't be nearer the real one than the gap without.", "r²SCAN+U can choose the wrong magnetic order, or give one to a crystal that really has none."], "caution": "Some of these results are doubtful; see the notes after them.", "structure": {"cell": {"a": 6.657, "b": 6.202, "c": 5.708, "beta": 109.11}, "sites": [["Pu", "2a", 0, 0, 0], ["Mo", "2d", 0, 0.5, 0.5], ["F", "4i", 0.1812, 0, 0.4371], ["F", "8j", 0.1069, 0.2944, 0.8032]], "relaxed_in": "r²SCAN+U (U = 2.7 eV on Mo)", "before_relaxation": {"source": "a calculated one from the Alexandria database", "space_group": "C2/m", "cell": {"a": 6.336, "b": 6.362, "c": 5.958, "beta": 110.04}, "sites": [["Pu", "2a", 0, 0, 0], ["Mo", "2d", 0, 0.5, 0.5], ["F", "4i", 0.1598, 0, 0.4217], ["F", "8j", 0.1097, 0.2996, 0.8045]]}}, "values": {"formation_energy_eV_per_atom": -3.408, "energy_above_hull_meV_per_atom": 94, "band_gap_eV": 0.95, "gap_is_direct": true, "least_direct_gap_eV": 0.95, "density_g_per_cm3": 6.77, "volume_Å3_per_atom": 13.92, "magnetic_order": "ferromagnetic", "kind_of_order_is_decided_in_this_method": true, "net_moment_μB_per_formula_unit": 8.0, "formation_energy_with_spin_orbit_eV_per_atom": -3.386, "band_gap_with_spin_orbit_eV": 0.75, "dimensions_of_bonding": 3, "is_polar": false, "nearest_neighbours_Å": {"Mo–F": 2.03, "Pu–F": 2.37}, "neighbours": {"Pu": "10 F (4 at 2.37, 2 at 2.39 and 4 at 2.80 Å)", "Mo": "6 F (2 at 2.03 and 4 at 2.08 Å) [MoF₆ octahedron, angles 76 to 104°]", "F1": "1 Mo at 2.03 Å and 1 Pu at 2.39 Å", "F2": "1 Mo at 2.08 Å and 2 Pu at 2.37 and 2.80 Å"}, "shortest_distances_of_other_pairs_Å": {"Pu–Mo": 3.61}, "lowest_mixture_of_other_formulas": [{"formula": "MoF3", "space_group": "R-3c", "share_of_atoms": 0.5, "formation_energy_eV_per_atom": -2.795, "structure_is_from": "the Materials Project"}, {"formula": "PuF3", "space_group": "P6_3cm", "share_of_atoms": 0.5, "formation_energy_eV_per_atom": -4.209, "structure_is_by_analogy": true}], "energy_above_that_mixture_meV_per_atom": 94, "lower_form_from_a_second_start": {"space_group": "P-1", "cell": {"a": 5.215, "b": 5.327, "c": 6.163, "alpha": 90.81, "beta": 113.88, "gamma": 119.28}, "sites": [["Pu", "1a", 0, 0, 0], ["Mo", "1g", 0, 0.5, 0.5], ["F", "2i", 0.1298, 0.2552, 0.7268], ["F", "2i", 0.1588, 0.4135, 0.2676], ["F", "2i", 0.4616, 0.8703, 0.7398]]}}, "notes_on_the_results": {"notes": ["Through its 10 F, Pu shares faces with 2 Mo, edges with 4 Pu, and corners with 4 Mo. Through its 6 F, Mo shares faces with 2 Pu, and corners with 4 Pu.", "Started from a learned potential's guess instead, DFT relaxes the crystal into another form, with space group P-1 and 16.46 Å³ per atom, which is 5 meV per atom lower. That form is ferromagnetic, with moments of up to 4.41 μB within atomic spheres.", "Neighbours in that form: Pu has 6 F (4 at 2.29 and 2 at 2.31 Å) [PuF₆ octahedron, angles 82 to 98°]. Mo has 6 F (4 at 2.06 and 2 at 2.07 Å) [MoF₆ octahedron, angles 85 to 95°]. F1 has 1 Mo at 2.06 Å and 1 Pu at 2.29 Å. F2 has 1 Mo at 2.07 Å and 1 Pu at 2.29 Å. F3 has 1 Mo at 2.06 Å and 1 Pu at 2.31 Å.", "The other values and the later notes are of the crystal, and not of that form.", "The formation energy is relative to distorted δ-Pu (not its usual form, antiferromagnetic in r²SCAN, unlike the real metal), Mo's fitted energy and F₂'s fitted energy.", "Occupations of the d shells' natural orbitals, out of 1 for each spin, with U = 2.7 eV on Mo: Mo, majority 0.99 × 2, 0.97, 0.24, 0.22 and minority 0.21, 0.19, 0.10, 0.08, 0.07.", "The band gap is direct, at the zone-boundary point k = (0, 0, 0.5). Both edges of the gap belong to the majority spin. r²SCAN puts the filled 5f levels of plutonium too high and the empty ones too low, so the real gap may be much wider than r²SCAN's, as it was by 1.5 to 2 eV in our tests of three dioxides. Here k is in the reciprocal axes of the conventional cell."]}, "run_times": {"relaxation_and_ground_state": ["The learned potential PET-OMat, first guess at the structure, which DFT may not use (8 atoms): 9 s on 4 vCPUs (AMD EPYC).", "r²SCAN+U single point, 24 runs (spin-polarised): from 22 s (8 atoms, 60 k-points, light settings) to 2.0 min (8 atoms, 320 k-points) on 4 vCPUs (Intel Xeon), summing to 26 min.", "r²SCAN+U single point, 28 runs (spin-polarised): from 17 s (16 atoms, 32 k-points, light settings) to 3.0 min (32 atoms, 90 k-points) on 16 vCPUs (Intel Xeon), summing to 24 min.", "r²SCAN+U relaxation, 12 runs (spin-polarised): from 13 s (8 atoms, 4×4×4 k-mesh, 2 steps) to 25 min (16 atoms, 36 k-points, 39 steps) on 16 vCPUs (Intel Xeon), summing to 61 min.", "r²SCAN+U single point with band energies, 2 runs (8 atoms, 360 k-points, spin-polarised): 23 s (bands at 16 k-points) and 40 s (bands at 335 k-points) on 16 vCPUs (Intel Xeon).", "r²SCAN+U single point with band energies (8 atoms, 128 k-points, bands at 15 k-points, spin-polarised): 51 s on 4 vCPUs (Intel Xeon).", "r²SCAN+U+SOC single point with band energies, 2 runs (8 atoms, 128 k-points): 73 s (bands at 15 k-points) and 1.7 min (with a search for the band edges over many further k-points) on 16 vCPUs (Intel Xeon).", "Together these used 26 vCPU-hours."]}}